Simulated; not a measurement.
{"formula": "K2Y2PuS6", "space_group": "C2/m", "property": "relaxed structure and formation energy", "method": {"name": "r²SCAN+rVV10", "program": "dft", "known_error": "On compounds of Pa to Cm in our tests, with or without rVV10, it missed over 50 measured formation enthalpies by 0.07 to 0.08 eV per atom and 147 volumes by 2.2% on average."}, "notes": ["A learned potential took the relaxation's first steps, and DFT finished it. No distortion of lower symmetry was looked for, except any that an order of spins or orbitals brings, so the crystal may be unstable against one.", "The values with spin–orbit coupling rest on a further run, with no atom moved and the spins started along c. All the others leave it out. With Pa to Cm we haven't tested the coupling's effect on the formation energy against measurement, and it can differ much between functionals and between programs.", "The hull is built from a list of measured and predicted phases of these elements, in the same method. Most of those were relaxed by a learned potential and then loosely by DFT, which in a few left the potential's cell as it was.", "In our tests the cohesive energies of 22 transition metals missed by 0.4 eV per atom on average, and a compound carries its elements' errors in proportion.", "In our tests the cohesive energies of Th to Cm missed by up to 1 eV per atom.", "The density takes Pu's mass number as 244.", "A label such as S1 counts that element's sites, in the structure's order.", "The formation energy is relative to bcc K, hcp Y (ferromagnetic in r²SCAN+rVV10, unlike the real metal; the moments lower that metal by about 40 meV per Y atom), distorted δ-Pu (not its usual form, antiferromagnetic in r²SCAN+rVV10, unlike the real metal) and orthorhombic S₈.", "Our list of phases has no other structure of this formula, so none was compared.", "A partly filled 5f shell has several states in r²SCAN, and a calculation can end in one that is up to 0.1 eV per atom above the lowest, with another gap and another ranking of the magnetic orders.", "The moments on plutonium are the spins alone, without the orbital moment, which opposes the spin and is usually as large or larger. The real moments on plutonium, and their order, may be quite different, or they may vanish.", "Plutonium has no stable isotope, so this crystal is radioactive.", "r²SCAN+rVV10 can choose the wrong magnetic order, or give one to a crystal that really has none."], "caution": "Some of these results are doubtful; see the notes after them.", "values": {"formation_energy_eV_per_atom": -2.072, "energy_above_hull_meV_per_atom": 33, "cohesive_energy_eV_per_atom": 5.04, "band_gap_eV": 0.74, "gap_is_direct": false, "least_direct_gap_eV": 0.92, "density_g_per_cm3": 3.77, "volume_Å3_per_atom": 27.75, "magnetic_order": "ferromagnetic", "kind_of_order_is_decided_in_this_method": false, "net_moment_μB_per_formula_unit": 4.0, "formation_energy_with_spin_orbit_eV_per_atom": -2.082, "band_gap_with_spin_orbit_eV": 0.67, "dimensions_of_bonding": 3, "is_polar": false, "nearest_neighbours_Å": {"Pu–S": 2.69, "Y–S": 2.73, "K–S": 3.19}, "neighbours": {"K": "6 S (4 at 3.19 and 2 at 3.20 Å) [KS₆ octahedron, angles 76 to 103°]", "Y": "6 S (2 at 2.73 and 4 at 2.75 Å) [YS₆ octahedron, angles 85 to 95°]", "Pu": "6 S (2 at 2.69 and 4 at 2.71 Å) [PuS₆ octahedron, angles 86 to 94°]", "S1": "1 Pu at 2.69 Å, 2 Y at 2.75 Å and 2 K at 3.19 Å", "S2": "1 Pu at 2.71 Å, 2 Y at 2.73 and 2.75 Å and 2 K at 3.19 and 3.20 Å"}, "shortest_distances_of_other_pairs_Å": {"K–K": 3.97, "Y–Y": 3.99, "Y–Pu": 3.99}, "lowest_mixture_of_other_formulas": [{"formula": "KYS2", "space_group": "R-3m", "share_of_atoms": 0.727, "formation_energy_eV_per_atom": -2.206, "structure_is_from": "the Materials Project"}, {"formula": "Pu3S5", "space_group": "Pnma", "share_of_atoms": 0.145, "formation_energy_eV_per_atom": -2.043, "structure_is_by_analogy": true}, {"formula": "Pu2S5", "space_group": "P4_2/nmc", "share_of_atoms": 0.127, "formation_energy_eV_per_atom": -1.601, "structure_is_by_analogy": true}], "energy_above_that_mixture_meV_per_atom": 33}, "structure": {"cell": {"a": 6.909, "b": 11.994, "c": 7.731, "beta": 107.62}, "sites": [["K", "4g", 0, 0.1686, 0], ["Y", "4h", 0, 0.3338, 0.5], ["Pu", "2c", 0, 0, 0.5], ["S", "4i", 0.259, 0, 0.3014], ["S", "8j", 0.2295, 0.1653, 0.6985]], "relaxed_in": "r²SCAN+rVV10", "before_relaxation": {"source": "a calculated one from the Alexandria database", "space_group": "C2/m", "cell": {"a": 6.958, "b": 12.023, "c": 7.885, "beta": 107.32}, "sites": [["K", "4g", 0, 0.1687, 0], ["Y", "4h", 0, 0.3337, 0.5], ["Pu", "2c", 0, 0, 0.5], ["S", "4i", 0.2584, 0, 0.3052], ["S", "8j", 0.2281, 0.1645, 0.6951]]}}, "notes_on_the_results": {"notes": ["Through its 6 S, Y shares edges with 3 Y and 3 Pu. Through its 6 S, Pu shares edges with 6 Y. That count leaves out K.", "The magnetic order is undecided, since the lowest states are too close to rank with confidence.", "The gap depends on the order: in r²SCAN+rVV10 and on the same k-points, another state, with opposed spins and no net moment, has a gap that is 0.17 eV wider.", "A distortion to a lower symmetry strains the crystal by up to 0.4% and shifts atoms by up to 0.01 Å, which is averaged out in the structure that is given.", "The band gap is indirect, from Γ to a point near k = (0.26, 0.61, −0.14). Both edges of the gap belong to the majority spin. The least direct gap within one spin lies at Γ. r²SCAN puts the filled 5f levels of plutonium too high and the empty ones too low, so the real gap may be much wider than r²SCAN's. Here k is in the reciprocal axes of the conventional cell."]}, "run_times": {"relaxation_and_ground_state": ["The learned potential PET-OMat, first guess at the structure, which DFT may not use (11 atoms): 8 s on 4 vCPUs (Intel Xeon).", "r²SCAN+rVV10 single point (11 atoms, 32 k-points, spin-polarised): 57 s on 4 vCPUs (AMD EPYC).", "r²SCAN+rVV10 single point, 16 runs (spin-polarised): from 11 s (11 atoms, 80 k-points, light settings) to 4.0 min (22 atoms, 90 k-points) on 16 vCPUs, summing to 18 min.", "r²SCAN+rVV10 relaxation, 2 runs (spin-polarised): 2.1 min (11 atoms, 63 k-points, 6 steps) and 8.8 min (22 atoms, 45 k-points, 4 steps) on 16 vCPUs (Intel Xeon).", "r²SCAN+rVV10 single point with band energies, 3 runs (11 atoms, spin-polarised): from 59 s (48 k-points, bands at 15 k-points) to 3.4 min (160 k-points, bands at 22 k-points) on 16 vCPUs, summing to 5.6 min.", "r²SCAN+rVV10+SOC single point with band energies (11 atoms, 48 k-points, bands at 15 k-points): 2.1 min on 16 vCPUs (AMD EPYC).", "Together these used 9.7 vCPU-hours."]}}